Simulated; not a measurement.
{"formula": "MgHg2S3", "space_group": "Imm2", "property": "point defect", "of": {"defect": "Cr on Mg's site"}, "method": {"name": "r²SCAN+rVV10 supercell at one k-point, searched from several starting structures in PBEsol, corrected for its size, and set against HSE06's band edges", "program": "VASP 6.6.1, with our DFT code for the band edges and the permittivity, and pydefect 0.10.1 for the correction", "known_error": "Twenty-nine levels of Ti to Cu, nearly all in tetrahedral semiconductors, were 0.2 eV from measured ones on average, but both in gaps of over 3.5 eV were 0.8 too high; formation energies were 0.5 eV off for Schottky and Frenkel pairs, nearly all in halides, and a like calculation of neutral oxygen vacancies was 0.8 eV off."}, "notes": ["Charges from +4 to −2 were calculated, in a supercell of 48 atoms whose images lie 10.1 Å apart. There, at one mean-value k-point, away from Γ, VASP relaxed 38 defect structures with PBEsol, and then, with r²SCAN+rVV10, the best at each charge that the defect held. A relaxation stops, often at its first step in the second functional, once it is predicted to gain under 4 meV more in the first or 8 meV in the second, and that gain is counted. One that runs out of steps may have up to 50 meV left. The size correction (after Kumagai and Oba) uses a static permittivity of 13.0 to 15.6 by axis.", "Where Cr has a partly filled d or f shell, its levels are less sure, since r²SCAN misplaces such a shell.", "The remaining notes are on the crystal's structure and ground state.", "Without spin–orbit coupling, a narrow gap in r²SCAN+rVV10 of a compound of Sb, Te, Hg or Tl can be too wide as well as too narrow."], "caution": "Some of these results are doubtful; see the notes after them.", "values": {"host_band_gap_eV": 1.54, "stable_charges": [2, 1, 0], "transition_levels": [{"charges": "+2/+1", "above_valence_band_eV": 0.55, "below_conduction_band_eV": 0.99}, {"charges": "+1/0", "above_valence_band_eV": 1.16, "below_conduction_band_eV": 0.38}], "formation_energy_with_fermi_level_at_valence_band_top_eV": {"+4": 0.2, "+3": -0.1, "+2": -0.41, "+1": 0.14, "0": 1.3, "-1": 3.33}, "formation_energy_with_fermi_level_in_mid_gap_eV": 0.91, "growth_for_these_energies": {"favours_the_defect": "most", "chemical_potentials_from_elements_at_0_K_eV": {"Cr": -2.05, "Mg": -2.92}, "in_equilibrium_with": ["the phases into which the crystal would decompose, in its place", "elemental Hg", "solid HgS from the Materials Project", "solid MgS from the Materials Project", "solid HgCr₂S₄ from the Materials Project"]}, "unpaired_electrons": {"+2": 2, "+1": 3, "0": 4}, "capture_of_a_carrier": {"charge_before": 2, "captures": "electron", "zero_phonon_line_eV": 0.99, "relaxation_energy_eV": 0.5, "mean_phonon_energy_meV": 31, "huang_rhys_factor": 16.2, "classical_barrier_to_nonradiative_capture_eV": 0.12, "emission_peak_if_radiative_eV": 0.49, "emission_width_at_300_K_eV": 0.4}}, "structure": {"cell": {"a": 4.125, "b": 12.313, "c": 5.781}, "sites": [["Mg", "2a", 0, 0, 0], ["Hg", "4d", 0, 0.3348, 0.0057], ["S", "2b", 0, 0.5, 0.2739], ["S", "4d", 0, 0.161, 0.2455]], "relaxed_in": "r²SCAN+rVV10", "starting_structure": "a calculated one from the Alexandria database"}, "ground_state": {"method": "r²SCAN+rVV10", "program": "our DFT code", "energy_above_hull_meV_per_atom": 54, "magnetic_order": "none"}, "notes_on_the_results": {"notes": ["Aligned by the mean electrostatic potential, HSE06's valence-band top lies 0.36 eV below r²SCAN+rVV10's, and its conduction-band bottom 0.25 eV above r²SCAN+rVV10's, whose gap is 0.93 eV with the supercell's settings. These values leave out spin–orbit coupling, which narrows the ground state's gap by 0.02 eV. Unless it is said below, a deep level stays put while those edges move, so its depth changes by that edge's shift.", "No negative state was found to be stable in the gap (though the crossing (0/−1) lies only 0.49 eV inside the conduction band).", "At a charge of +2, with two unpaired electrons and 87% of the atoms' spin on one Cr, it has 4 S at 2.21 to 2.24 Å, where Mg had 4 S at 2.44 Å. At a charge of +1, with three unpaired electrons and 90% of the atoms' spin on one Cr, it has 4 S at 2.30 to 2.33 Å, where Mg had 4 S at 2.44 Å. At a charge of 0, with four unpaired electrons and 91% of the atoms' spin on one Cr, it has 4 S at 2.38 Å, where Mg had 4 S at 2.44 Å.", "These energies put the crystal 54 meV per atom above its competing phases of other formulas, so it is taken as level with them, which narrows the chemical potentials' range or fixes them.", "At a charge of +2 the defect can capture an electron from the conduction-band bottom, which frees 0.99 eV. The atoms then move, by 5.5 amu^½ Å in mass-weighted distance, and give 0.50 eV to phonons, so the emission peaks at 0.49 eV. Of that relaxation, 0.10 eV is the correction for the cell's size, mostly for the ions' polarisation beyond it. The motion and its forces are only those within the cell. By the forces that set off that motion, the phonons' mean energy is 31 meV, and so the Huang–Rhys factor is 16. That makes the band 0.29 eV wide at half its height in the cold, and 0.40 eV at 300 K. The two states' parabolas cross 0.12 eV up, which is the classical barrier to capture without light. Any error in HSE06's gap passes into these energies. Stiff modes rule the phonons' mean energy, so the Huang–Rhys factor is a lower bound. This isn't the light of a transition within Cr's own d or f shells, which wasn't calculated. In our tests in GaN, this method's emission peaks were 0.15 to 0.9 eV too low.", "With the Fermi level at the valence-band top, the formation energy is 7.83 eV at a charge of −2. By these runs that charge is never stable, and in a larger cell the defect may not keep it.", "With the Fermi level less than 0.20 eV above the valence-band top its energy is below zero, so it would form until it had pushed the Fermi level back. No growth is in equilibrium with so unstable a crystal. Its own atoms' chemical potentials are on average 0.05 eV higher than those that are used, and one element's may be many times that, which would shift the formation energies, but not the levels.", "The size correction reaches 1.6 eV, so the energy at a charge of +4 is less sure. Only the nearest neighbours are listed, so longer bonds may be left out.", "Another form of this crystal is 1 meV per atom lower, so this one may be unstable to a distortion that this supercell can't hold."]}, "run_times": {"this_property": ["Our DFT code, r²SCAN single point, 2 runs (6 atoms): 4 s (64 k-points) and 12 s (243 k-points) on 4 vCPUs (Intel Xeon 6975P-C).", "Our DFT code, r²SCAN single point with band energies (6 atoms, 144 k-points, bands at 162 k-points): 7 s on 16 vCPUs (AMD EPYC).", "Our DFT code, r²SCAN single point with band energies (6 atoms, 144 k-points, bands at 4 k-points): 7 s on 4 vCPUs (Intel Xeon Platinum 8488C).", "Our DFT code, HSE06 single point (6 atoms, 135 k-points): 48 s on 16 vCPUs (AMD EPYC).", "Our DFT code, r²SCAN single point with band energies (6 atoms, 135 k-points, bands at 4 k-points): 10 s on 4 vCPUs (AMD EPYC).", "Our DFT code, r²SCAN DFPT Γ-point phonons, permittivity and Born charges with their ground state (6 atoms, 144 k-points, 972-point k-mesh for the density and further k-points of its own for the field's response): 58 s on 16 vCPUs (AMD EPYC).", "pydefect, finite-size charge corrections, 41 runs: 2 to 4 s each on 4 vCPUs (AMD EPYC), summing to 1.9 min.", "Its runs, timed or not, include those on the perfect crystal, and any on an element, but not those behind its hull of competing phases."]}}